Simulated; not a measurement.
{"formula": "Ca2Mg5As3N2", "space_group": "I4/mmm", "property": "relaxed structure and formation energy", "method": {"name": "r²SCAN", "program": "dft", "known_error": "On compounds other than oxides and halides in our tests, it missed measured formation enthalpies by 0.06 eV per atom and volumes by 1.6% on average. Its competing phases and elements may have used any of our builds. Put on one zero, their energies agreed within 0.13 meV per atom in nine of ten, but about one magnetic run in fifty ended in another state."}, "notes": ["A learned potential took the relaxation's first steps, and DFT finished it. No distortion of lower symmetry was looked for, except any that an order of spins or orbitals brings, so the crystal may be unstable against one.", "The hull is built from a list of measured and predicted phases of these elements, in the same method. Most of those were relaxed by a learned potential and then loosely by DFT, which in a few left the potential's cell as it was.", "The states at the Fermi level are averaged over about 0.1 eV.", "A label such as Mg1 counts that element's sites, in the structure's order.", "The formation energy is relative to fcc Ca, hcp Mg, black As (not its usual form) and N₂ molecules.", "Our list of phases has no other structure of this formula, so none was compared."], "values": {"formation_energy_eV_per_atom": -1.018, "energy_above_hull_meV_per_atom": 55, "cohesive_energy_eV_per_atom": 3.59, "band_gap_eV": 0.0, "states_at_fermi_level_per_eV_per_atom": 0.33, "unenhanced_sommerfeld_coefficient_mJ_per_K2_per_mol_of_atoms": 0.77, "density_g_per_cm3": 3.59, "volume_Å3_per_atom": 17.5, "magnetic_order": "none", "dimensions_of_bonding": 3, "is_polar": false, "nearest_neighbours_Å": {"Mg–N": 2.08, "Ca–N": 2.5, "Mg–As": 2.9}, "neighbours": {"Ca": "1 N at 2.50 Å and 5 As (4 at 3.02 and 1 at 3.06 Å) [CaNAs₅ octahedron, angles 82 to 98°]", "Mg1": "2 N at 2.08 Å (180° apart) and 4 As at 2.98 Å [MgN₂As₄ octahedron]", "Mg2": "2 N at 2.11 Å (176° apart), 4 As (2 at 2.90 and 2 at 3.01 Å) and 6 Mg (4 at 2.98 and 2 at 3.01 Å) [MgN₂As₄ octahedron]", "As1": "12 Mg (4 at 2.98 and 8 at 3.01 Å)", "As2": "4 Mg at 2.90 Å and 5 Ca (4 at 3.02 and 1 at 3.06 Å)", "N": "5 Mg (1 at 2.08 and 4 at 2.11 Å) and 1 Ca at 2.50 Å"}, "shortest_distances_of_other_pairs_Å": {"Ca–Mg": 3.22, "Ca–Ca": 3.97}, "lowest_mixture_of_other_formulas": [{"formula": "Mg3N2", "space_group": "Ia-3", "share_of_atoms": 0.417, "formation_energy_eV_per_atom": -0.922, "structure_is_from": "the Materials Project"}, {"formula": "CaMg2As2", "space_group": "P-3m1", "share_of_atoms": 0.417, "formation_energy_eV_per_atom": -1.137, "structure_is_from": "the Materials Project"}, {"formula": "CaAs", "space_group": "P-62m", "share_of_atoms": 0.167, "formation_energy_eV_per_atom": -1.288, "structure_is_from": "the Materials Project"}], "energy_above_that_mixture_meV_per_atom": 55}, "structure": {"cell": {"a": 4.221, "c": 23.569}, "sites": [["Ca", "4e", 0, 0, 0.1943], ["Mg", "2a", 0, 0, 0], ["Mg", "8g", 0, 0.5, 0.0912], ["As", "2b", 0, 0, 0.5], ["As", "4e", 0, 0, 0.3243], ["N", "4e", 0, 0, 0.0883]], "relaxed_in": "r²SCAN", "before_relaxation": {"source": "a calculated one from the Alexandria database", "space_group": "I4/mmm", "cell": {"a": 4.251, "c": 23.785}, "sites": [["Ca", "4e", 0, 0, 0.1942], ["Mg", "2a", 0, 0, 0], ["Mg", "8g", 0, 0.5, 0.0911], ["As", "2b", 0, 0, 0.5], ["As", "4e", 0, 0, 0.3238], ["N", "4e", 0, 0, 0.0885]]}}, "notes_on_the_results": {"notes": ["Through its 5 As and 1 N, Ca shares faces with 4 Mg, edges with 8 Ca, and corners with 4 Ca (Ca–As–Ca 163°) and 13 Mg. Through its 4 As and 2 N, Mg1 shares faces with 8 Mg, edges with 4 Mg, and corners with 2 Ca and 20 Mg (Mg–As–Mg 120 to 180°). Through its 4 As and 2 N, Mg2 shares faces with 2 Ca and 6 Mg, edges with 3 Mg, and corners with 6 Ca and 12 Mg (Mg–N/As–Mg 120 to 180°).", "No moments survive from a start with parallel spins."]}, "run_times": {"relaxation_and_ground_state": ["The learned potential PET-MAD, first guess at the structure, which DFT may not use (12 atoms): 10 s on 4 vCPUs (AMD EPYC).", "r²SCAN single point, 4 runs (12 atoms): from 7 s (49 k-points, spin-polarised) to 21 s (576 k-points) on 4 vCPUs (AMD EPYC), summing to 52 s.", "r²SCAN relaxation (12 atoms, 243 k-points, 5 steps): 10 s on 16 vCPUs (AMD EPYC).", "r²SCAN single point with band energies (12 atoms, 200 k-points, bands at 106 k-points): 9 s on 16 vCPUs (AMD EPYC).", "Together these used 9.2 vCPU-minutes."]}}